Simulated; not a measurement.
{"formula": "MgMnAu2", "space_group": "P4/mmm", "property": "magnetic ground state among collinear orders", "method": {"name": "r²SCAN", "program": "dft", "known_error": "On metals of V to Ni other than oxides and halides in our tests, it told rightly whether a magnet has a net moment or is an antiferromagnet in 82 of 96, made strong magnets' net moments 14% too large on average, and gave moments to 13 of 22 that have no magnetic order. Its competing phases and elements may have used any of our builds. Put on one zero, their energies agreed within 0.13 meV per atom in nine of ten, but about one magnetic run in fifty ended in another state."}, "notes": ["The moments are spins alone, and a site's is that within a sphere whose radius is about 0.4 of its atom's shortest bond.", "The values with spin–orbit coupling rest on a further run, with no atom moved and the spins started along c. All the others leave it out.", "Moments that are too large can reverse the polarisation's sign, as they do in iron.", "In our tests r²SCAN made most magnetic metals' net moments too large, a few by over half. A weak moment can be several times too large, and even a large one may not be real."], "caution": "Some of these results are doubtful; see the notes after them.", "values": {"magnetic_order": "ferromagnetic", "kind_of_order_is_decided_in_this_method": false, "net_moment_μB_per_formula_unit": 4.39, "magnetisation_T": 0.75, "site_moments_μB": {"Mn": 4.23, "Au": 0.05}, "spin_polarisation_at_fermi_level_percent": -22, "with_spin_orbit": {"sizes_of_spin_moments_μB": {"Mn": 4.22}, "net_spin_moment_μB_per_formula_unit": 4.37}, "without_it_on_the_same_k_points": {"sizes_of_spin_moments_μB": {"Mn": 4.22}, "net_spin_moment_μB_per_formula_unit": 4.38}, "list_of_orders": [{"order": "parallel spins", "energy_meV_per_magnetic_atom": 0}, {"order": "spins opposed in none of the Mn–Mn pairs at 3.24 Å and 1/3 at 6.48 Å", "energy_meV_per_magnetic_atom": 4.5}, {"order": "spins opposed in 1/4 of the Mn–Mn pairs at 3.24 Å and 1/3 at 6.48 Å", "energy_meV_per_magnetic_atom": 11.1}, {"order": "spins opposed in half of the Mn–Mn pairs at 3.24 Å and none at 6.48 Å", "energy_meV_per_magnetic_atom": 12.2}, {"order": "spins opposed in all of the Mn–Mn pairs at 3.24 Å and 1/3 at 6.48 Å", "energy_meV_per_magnetic_atom": 40}]}, "structure": {"cell": {"a": 3.246, "c": 6.467}, "sites": [["Mg", "1a", 0, 0, 0], ["Mn", "1b", 0, 0, 0.5], ["Au", "2h", 0.5, 0.5, 0.2575]], "relaxed_in": "r²SCAN", "starting_structure": "a calculated one from the Alexandria database"}, "ground_state": {"method": "r²SCAN", "program": "dft", "energy_above_hull_meV_per_atom": 23}, "notes_on_the_results": {"notes": ["By their coarse meshes of k-points, the list's energies can be several meV off.", "The polarisation is averaged over about 0.1 eV, and is negative since it favours the minority spin.", "The magnetic order is undecided, since the lowest states are too close to rank with confidence. One of them has opposed spins and no net moment, and the values are for another.", "This is the lowest state found from eight collinear starts. The list's distances and energies, per Mn, are from rougher runs with fewer k-points, on the structure relaxed from parallel spins. With the full k-points, and relaxed only where that promised a gain, the best other state lies 4.0 meV per Mn higher. The list leaves out further states, from +20 up."]}}